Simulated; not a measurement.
{"formula": "CeZnGe", "space_group": "P6_3/mmc", "property": "plasma frequency and Fermi velocity", "method": {"name": "r²SCAN", "program": "The DFT code and BoltzTraP2 26.3.1", "known_error": "In our tests on 28 metals, its plasma frequencies missed the measured ones by 13% in the median and were mostly too high, most of all in the magnets Fe and FeSn, at 1.7 and 2.6 times the measured."}, "notes": ["BoltzTraP2 interpolated the bands from 266 irreducible k-points. The sums over the Fermi surface are at 300 K, without spin–orbit coupling. The plasma frequency is Drude's, unscreened. All electrons are taken to have one mean free path λ, which isn't calculated. Correlations that make electrons heavier are left out.", "These are the figures of the magnetic order that is given, and can change much with that order.", "Where Ce's 4f states lie at the Fermi level, their correlation can make the real velocity and plasma frequency far lower.", "The remaining notes are on the crystal's structure and ground state.", "r²SCAN leaves the 4f electron of trivalent Ce at the Fermi level, which can make an insulator a metal. A partly filled 4f shell has several states in r²SCAN, and a calculation can end in one that is up to 0.1 eV per atom above the lowest.", "r²SCAN can give a metal moments that are too large, or that the real one lacks, and can choose the wrong order."], "caution": "Some of these results are doubtful; see the notes after them.", "structure": {"cell": {"a": 4.29, "c": 16.783}, "sites": [["Ce", "2a", 0, 0, 0], ["Ce", "2b", 0, 0, 0.25], ["Zn", "4f", "1/3", "2/3", 0.1439], ["Ge", "4f", "1/3", "2/3", 0.6165]], "relaxed_in": "r²SCAN", "starting_structure": "a calculated one from the Materials Project"}, "values": {"plasma_frequency_eV": 1.32, "rms_fermi_velocity_1e5_m_per_s": 2.54, "resistivity_times_mean_free_path_1e-16_ohm_m2": 75.4, "lowest_plasma_frequency_eV": 0.62, "highest_plasma_frequency_eV": 1.55, "resistivity_times_mean_free_path_along_best_axis_1e-16_ohm_m2": 54.2, "resistivity_times_mean_free_path_along_worst_axis_1e-16_ohm_m2": 348}, "ground_state": {"method": "r²SCAN", "program": "dft", "energy_above_hull_meV_per_atom": 0, "magnetic_order": "antiferromagnetic"}, "notes_on_the_results": {"notes": ["The plasma frequency is 1.55 eV in the ab plane and 0.62 along c, with a root mean square of 1.32. On their own k-mesh, these sums have 0.23 states per eV and atom at the Fermi level.", "The resistivity times λ is 54.2 × 10⁻¹⁶ Ω m² in the ab plane and 348 along c, with a harmonic mean of 75.4.", "In this method it has few carriers, whose number rests on a slight overlap of the bands, so these figures are only rough.", "The remaining notes are on the crystal's structure and ground state.", "Learned potentials relaxed some other structures of this formula and put them higher, and DFT didn't calculate them, so one may still be lower.", "In its magnetic order, a distortion shifts atoms by up to 0.01 Å, which is averaged out in the structure that is given."]}, "run_times": {"this_property": ["r²SCAN single point with band energies, 5 runs (12 atoms, 432 k-points, spin-polarised): from 2.8 min (bands at 42 k-points) to 4.8 min (bands at 320 k-points) on 16 vCPUs (AMD EPYC), summing to 19 min.", "BoltzTraP2, band interpolation and Boltzmann transport, 3 runs (12 atoms, 16 bands): from 4 s (42 irreducible k-points) to 5 s (266 irreducible k-points) on 4 vCPUs (AMD EPYC), summing to 13 s.", "Together these used 5.1 vCPU-hours."]}}